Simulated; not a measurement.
{"material": "amorphous Hf₀.₈La₀.₂O₁.₉ on GaN", "family": "amorphous insulators on GaN and silicon carbide", "design": {"channel": "GaN", "host": "Hf", "guest": "La", "share": 0.2, "nitrogen": 0}, "what": "one periodic stack of amorphous Hf₀.₈La₀.₂O₁.₉ and GaN(0001), with two interfaces", "formula": "Ga120Hf32La8H18N120O85", "method": "Quenched from the melt with the learned potential PET-MAD, and partly relaxed in r²SCAN with the channel's inner planes held. The barriers use this stack's line-up, HSE06 edges for the channel, and dielectric-dependent PBE0 edges for the vibrating glass. The channel is two mirrored halves, whose backs are capped with hydrogen and face each other across a gap.", "check_against_measurements": {"summary": "Barriers for holes were compared with 18 photoemission values from three groups, mostly of simple oxides on GaN. A change of insulator within one group's values was 0.63 eV off, against 1.03 eV for predicting no change, but among the metal oxides alone it was hardly better than predicting no change. Barriers for electrons failed the same check (1.6 eV off, no better than no change), and oxynitrides, the interface's own dipole and the other properties are unchecked.", "properties": {"barrier for holes": {"bar": "missed, with an error in a change of 0.63 eV, where 0.5 was allowed and predicting no change gives 1.03", "least_change_taken_as_resolved": "0.65 eV"}}, "failed": {"barrier for electrons": "an error in a change of 1.63 eV, against a bar of 0.50 and 1.60 for predicting no change"}}, "known_limit": "Against 12 measured cases on GaN and SiC, ten of this method's conduction edges were within about 0.8 eV, as often high as low. MgO's was about 3 eV too low, and that of an oxide of Al and Ti 1.5 eV too high. So a change in the barrier for electrons between insulators was no better than predicting none.", "caveats": ["By our own rule, a cell is partly crystallised if its cations' strongest Bragg peak is over half a perfect crystal's. Glassy ones have 0.15 to 0.4 of it, and some lie between.", "The hybrid's gaps of these glasses can miss those of real films by about 2 eV either way. Silica's is 9.9 eV against a measured 8.9 (Afanas'ev and Stesmans, 2000), and MgO's barriers on GaN are 2.3 eV for holes and 0.1 for electrons, against a measured 1.2 and 2.8 (Supardan and colleagues, 2019)."], "against_photoemission": "This very pair wasn't compared. In the check's HfO₂ on GaN, the barrier for holes is 0.31 eV above the median of 2 series of measurements (whose values span 1.3 eV). This design may miss by another amount.", "quench_ps": 13.8, "partly_crystallised": false, "strongest_bragg_peak_of_the_cations": 0.28, "barriers_ev": {"electrons": 2.005, "holes": 1.057}, "r2scan_gap_at_one_k_point_ev": 2.395, "largest_force_left_ev_angstrom": 0.101, "structure_from_learned_potential": {"lattice_angstrom": [[9.567, 5.524, 0.0], [-9.567, 5.524, 0.0], [0.0, 0.0, 47.395]], "sites_fractional": [["Ga", 0.0013, 0.5013, 0.5923], ["Ga", 0.172, 0.8341, 0.5927], ["Ga", 0.9949, 0.0024, 0.5914], ["Ga", 0.1674, 0.3339, 0.5913], ["Ga", 0.3329, 0.666, 0.5901], ["Ga", 0.3267, 0.1627, 0.5927], ["Ga", 0.5043, 0.5049, 0.5883], ["Ga", 0.6636, 0.8359, 0.5928], ["Ga", 0.5027, 0.0092, 0.5931], ["Ga", 0.6671, 0.3364, 0.5898], ["Ga", 0.8331, 0.6677, 0.5916], ["Ga", 0.8331, 0.1696, 0.5926], ["N", 0.1658, 0.6657, 0.5779], ["N", 0.3341, 0.0011, 0.5787], ["N", 0.1636, 0.1667, 0.5781], ["N", 0.3334, 0.499, 0.5771], ["N", 0.4987, 0.8388, 0.579], ["N", 0.4957, 0.3301, 0.5785], ["N", 0.6718, 0.675, 0.5775], ["N", 0.8295, 0.0027, 0.5783], ["N", 0.6692, 0.1706, 0.5783], ["N", 0.8354, 0.5019, 0.5779], ["N", 0.0028, 0.8367, 0.5799], ["N", 0.9997, 0.3342, 0.579], ["Ga", 0.1663, 0.6665, 0.537], ["Ga", 0.3336, 0.9999, 0.5375], ["Ga", 0.1665, 0.1667, 0.5371], ["Ga", 0.3327, 0.4996, 0.5364], ["Ga", 0.5003, 0.8347, 0.5376], ["Ga", 0.4988, 0.3319, 0.537], ["Ga", 0.6683, 0.6689, 0.5367], ["Ga", 0.8326, 0.0004, 0.5373], ["Ga", 0.6671, 0.1664, 0.5371], ["Ga", 0.8342, 0.5004, 0.5369], ["Ga", 0.0008, 0.8339, 0.5378], ["Ga", 0.9997, 0.3334, 0.5374], ["N", 0.0, 0.5, 0.5237], ["N", 0.1667, 0.8333, 0.5237], ["N", 0.0, 0.0, 0.5237], ["N", 0.1667, 0.3333, 0.5237], ["N", 0.3333, 0.6667, 0.5237], ["N", 0.3333, 0.1667, 0.5237], ["N", 0.5, 0.5, 0.5237], ["N", 0.6667, 0.8333, 0.5237], ["N", 0.5, 0.0, 0.5237], ["N", 0.6667, 0.3333, 0.5237], ["N", 0.8333, 0.6667, 0.5237], ["N", 0.8333, 0.1667, 0.5237], ["Ga", 0.0, 0.5, 0.4824], ["Ga", 0.1667, 0.8333, 0.4824], ["Ga", 0.0, 0.0, 0.4824], ["Ga", 0.1667, 0.3333, 0.4824], ["Ga", 0.3333, 0.6667, 0.4824], ["Ga", 0.3333, 0.1667, 0.4824], ["Ga", 0.5, 0.5, 0.4824], ["Ga", 0.6667, 0.8333, 0.4824], ["Ga", 0.5, 0.0, 0.4824], ["Ga", 0.6667, 0.3333, 0.4824], ["Ga", 0.8333, 0.6667, 0.4824], ["Ga", 0.8333, 0.1667, 0.4824], ["N", 0.1667, 0.6667, 0.4689], ["N", 0.3333, 1.0, 0.4689], ["N", 0.1667, 0.1667, 0.4689], ["N", 0.3333, 0.5, 0.4689], ["N", 0.5, 0.8333, 0.4689], ["N", 0.5, 0.3333, 0.4689], ["N", 0.6667, 0.6667, 0.4689], ["N", 0.8333, 1.0, 0.4689], ["N", 0.6667, 0.1667, 0.4689], ["N", 0.8333, 0.5, 0.4689], ["N", 0.0, 0.8333, 0.4689], ["N", 1.0, 0.3333, 0.4689], ["Ga", 0.1667, 0.6667, 0.4276], ["Ga", 0.3333, 1.0, 0.4276], ["Ga", 0.1667, 0.1667, 0.4276], ["Ga", 0.3333, 0.5, 0.4276], ["Ga", 0.5, 0.8333, 0.4276], ["Ga", 0.5, 0.3333, 0.4276], ["Ga", 0.6667, 0.6667, 0.4276], ["Ga", 0.8333, 1.0, 0.4276], ["Ga", 0.6667, 0.1667, 0.4276], ["Ga", 0.8333, 0.5, 0.4276], ["Ga", 0.0, 0.8333, 0.4276], ["Ga", 1.0, 0.3333, 0.4276], ["N", 0.0, 0.5, 0.4141], ["N", 0.1667, 0.8333, 0.4141], ["N", 0.0, 0.0, 0.4141], ["N", 0.1667, 0.3333, 0.4141], ["N", 0.3333, 0.6667, 0.4141], ["N", 0.3333, 0.1667, 0.4141], ["N", 0.5, 0.5, 0.4141], ["N", 0.6667, 0.8333, 0.4141], ["N", 0.5, 0.0, 0.4141], ["N", 0.6667, 0.3333, 0.4141], ["N", 0.8333, 0.6667, 0.4141], ["N", 0.8333, 0.1667, 0.4141], ["Ga", 0.0, 0.5, 0.3728], ["Ga", 0.1667, 0.8333, 0.3728], ["Ga", 0.0, 0.0, 0.3728], ["Ga", 0.1667, 0.3333, 0.3728], ["Ga", 0.3333, 0.6667, 0.3728], ["Ga", 0.3333, 0.1667, 0.3728], ["Ga", 0.5, 0.5, 0.3728], ["Ga", 0.6667, 0.8333, 0.3728], ["Ga", 0.5, 0.0, 0.3728], ["Ga", 0.6667, 0.3333, 0.3728], ["Ga", 0.8333, 0.6667, 0.3728], ["Ga", 0.8333, 0.1667, 0.3728], ["N", 0.1667, 0.6667, 0.3593], ["N", 0.3333, 1.0, 0.3593], ["N", 0.1667, 0.1667, 0.3593], ["N", 0.3333, 0.5, 0.3593], ["N", 0.5, 0.8333, 0.3593], ["N", 0.5, 0.3333, 0.3593], ["N", 0.6667, 0.6667, 0.3593], ["N", 0.8333, 1.0, 0.3593], ["N", 0.6667, 0.1667, 0.3593], ["N", 0.8333, 0.5, 0.3593], ["N", 0.0, 0.8333, 0.3593], ["N", 1.0, 0.3333, 0.3593], ["H", 0.3333, 1.0, 0.3378], ["H", 0.1667, 0.1667, 0.3378], ["H", 0.3333, 0.5, 0.3378], ["H", 0.5, 0.8333, 0.3378], ["H", 0.6667, 0.6667, 0.3378], ["H", 0.6667, 0.1667, 0.3378], ["H", 0.8333, 0.5, 0.3378], ["H", 0.0, 0.8333, 0.3378], ["H", 1.0, 0.3333, 0.3378], ["Ga", 0.9977, 0.495, 0.0068], ["Ga", 0.1751, 0.8291, 0.0022], ["Ga", 0.9987, 0.0032, 0.0016], ["Ga", 0.1683, 0.3339, 0.998], ["Ga", 0.3362, 0.6603, 0.9994], ["Ga", 0.3301, 0.1617, 0.999], ["Ga", 0.4989, 0.4947, 0.0013], ["Ga", 0.6666, 0.8331, 0.999], ["Ga", 0.5011, 0.9997, 0.9997], ["Ga", 0.6608, 0.3257, 0.9987], ["Ga", 0.8343, 0.6701, 0.9974], ["Ga", 0.8282, 0.1598, 0.9995], ["N", 0.1677, 0.6589, 0.0144], ["N", 0.3355, 0.9996, 0.0141], ["N", 0.1671, 0.1687, 0.0133], ["N", 0.3337, 0.4964, 0.014], ["N", 0.4993, 0.8309, 0.0131], ["N", 0.4981, 0.3279, 0.0138], ["N", 0.6672, 0.6657, 0.013], ["N", 0.8302, 0.997, 0.0144], ["N", 0.6667, 0.1653, 0.0138], ["N", 0.8302, 0.4988, 0.0114], ["N", 0.0048, 0.8334, 0.0121], ["N", 0.9965, 0.3269, 0.0129], ["Ga", 0.1686, 0.6669, 0.0559], ["Ga", 0.3347, 0.0013, 0.055], ["Ga", 0.1677, 0.1677, 0.0545], ["Ga", 0.3333, 0.4995, 0.0548], ["Ga", 0.5005, 0.8333, 0.0543], ["Ga", 0.4994, 0.3322, 0.0547], ["Ga", 0.6667, 0.6671, 0.0543], ["Ga", 0.8323, 0.9993, 0.0551], ["Ga", 0.6666, 0.1664, 0.0546], ["Ga", 0.8307, 0.4999, 0.0547], ["Ga", 0.0003, 0.8333, 0.0543], ["Ga", 0.9998, 0.3302, 0.0551], ["N", 0.0, 0.5, 0.0683], ["N", 0.1667, 0.8333, 0.0683], ["N", 0.0, 0.0, 0.0683], ["N", 0.1667, 0.3333, 0.0683], ["N", 0.3333, 0.6667, 0.0683], ["N", 0.3333, 0.1667, 0.0683], ["N", 0.5, 0.5, 0.0683], ["N", 0.6667, 0.8333, 0.0683], ["N", 0.5, 0.0, 0.0683], ["N", 0.6667, 0.3333, 0.0683], ["N", 0.8333, 0.6667, 0.0683], ["N", 0.8333, 0.1667, 0.0683], ["Ga", 0.0, 0.5, 0.1096], ["Ga", 0.1667, 0.8333, 0.1096], ["Ga", 0.0, 0.0, 0.1096], ["Ga", 0.1667, 0.3333, 0.1096], ["Ga", 0.3333, 0.6667, 0.1096], ["Ga", 0.3333, 0.1667, 0.1096], ["Ga", 0.5, 0.5, 0.1096], ["Ga", 0.6667, 0.8333, 0.1096], ["Ga", 0.5, 0.0, 0.1096], ["Ga", 0.6667, 0.3333, 0.1096], ["Ga", 0.8333, 0.6667, 0.1096], ["Ga", 0.8333, 0.1667, 0.1096], ["N", 0.1667, 0.6667, 0.1231], ["N", 0.3333, 1.0, 0.1231], ["N", 0.1667, 0.1667, 0.1231], ["N", 0.3333, 0.5, 0.1231], ["N", 0.5, 0.8333, 0.1231], ["N", 0.5, 0.3333, 0.1231], ["N", 0.6667, 0.6667, 0.1231], ["N", 0.8333, 1.0, 0.1231], ["N", 0.6667, 0.1667, 0.1231], ["N", 0.8333, 0.5, 0.1231], ["N", 0.0, 0.8333, 0.1231], ["N", 1.0, 0.3333, 0.1231], ["Ga", 0.1667, 0.6667, 0.1644], ["Ga", 0.3333, 1.0, 0.1644], ["Ga", 0.1667, 0.1667, 0.1644], ["Ga", 0.3333, 0.5, 0.1644], ["Ga", 0.5, 0.8333, 0.1644], ["Ga", 0.5, 0.3333, 0.1644], ["Ga", 0.6667, 0.6667, 0.1644], ["Ga", 0.8333, 1.0, 0.1644], ["Ga", 0.6667, 0.1667, 0.1644], ["Ga", 0.8333, 0.5, 0.1644], ["Ga", 0.0, 0.8333, 0.1644], ["Ga", 1.0, 0.3333, 0.1644], ["N", 0.0, 0.5, 0.1779], ["N", 0.1667, 0.8333, 0.1779], ["N", 0.0, 0.0, 0.1779], ["N", 0.1667, 0.3333, 0.1779], ["N", 0.3333, 0.6667, 0.1779], ["N", 0.3333, 0.1667, 0.1779], ["N", 0.5, 0.5, 0.1779], ["N", 0.6667, 0.8333, 0.1779], ["N", 0.5, 0.0, 0.1779], ["N", 0.6667, 0.3333, 0.1779], ["N", 0.8333, 0.6667, 0.1779], ["N", 0.8333, 0.1667, 0.1779], ["Ga", 0.0, 0.5, 0.2192], ["Ga", 0.1667, 0.8333, 0.2192], ["Ga", 0.0, 0.0, 0.2192], ["Ga", 0.1667, 0.3333, 0.2192], ["Ga", 0.3333, 0.6667, 0.2192], ["Ga", 0.3333, 0.1667, 0.2192], ["Ga", 0.5, 0.5, 0.2192], ["Ga", 0.6667, 0.8333, 0.2192], ["Ga", 0.5, 0.0, 0.2192], ["Ga", 0.6667, 0.3333, 0.2192], ["Ga", 0.8333, 0.6667, 0.2192], ["Ga", 0.8333, 0.1667, 0.2192], ["N", 0.1667, 0.6667, 0.2327], ["N", 0.3333, 1.0, 0.2327], ["N", 0.1667, 0.1667, 0.2327], ["N", 0.3333, 0.5, 0.2327], ["N", 0.5, 0.8333, 0.2327], ["N", 0.5, 0.3333, 0.2327], ["N", 0.6667, 0.6667, 0.2327], ["N", 0.8333, 1.0, 0.2327], ["N", 0.6667, 0.1667, 0.2327], ["N", 0.8333, 0.5, 0.2327], ["N", 0.0, 0.8333, 0.2327], ["N", 1.0, 0.3333, 0.2327], ["H", 0.3333, 1.0, 0.2542], ["H", 0.1667, 0.1667, 0.2542], ["H", 0.3333, 0.5, 0.2542], ["H", 0.5, 0.8333, 0.2542], ["H", 0.6667, 0.6667, 0.2542], ["H", 0.6667, 0.1667, 0.2542], ["H", 0.8333, 0.5, 0.2542], ["H", 0.0, 0.8333, 0.2542], ["H", 1.0, 0.3333, 0.2542], ["O", 0.1795, 0.8028, 0.631], ["O", 0.4438, 0.3924, 0.6689], ["O", 0.4802, 0.0844, 0.8197], ["O", 0.7273, 0.6968, 0.8591], ["O", 0.5794, 0.978, 0.8529], ["La", 0.2926, 0.3936, 0.7723], ["O", 0.9936, 0.5085, 0.8732], ["Hf", 0.4311, 0.0173, 0.8799], ["O", 0.039, 0.9348, 0.7239], ["O", 0.8356, 0.6929, 0.9589], ["O", 0.0977, 0.933, 0.79], ["O", 0.4774, 0.6286, 0.9154], ["Hf", 0.1343, 0.7056, 0.8822], ["Hf", 0.8421, 0.9967, 0.9354], ["O", 0.2646, 0.9021, 0.9072], ["O", 0.3833, 0.7724, 0.7073], ["O", 0.4179, 0.4327, 0.7266], ["Hf", 0.4028, 0.2216, 0.8263], ["O", 0.1365, 0.1662, 0.7502], ["O", 0.5207, 0.0491, 0.6318], ["O", 0.1705, 0.3727, 0.9611], ["O", 0.0071, 0.9943, 0.8495], ["Hf", 0.0109, 0.6746, 0.6528], ["O", 0.2737, 0.1203, 0.63], ["O", 0.9695, 0.5523, 0.7932], ["O", 0.982, 0.7348, 0.9018], ["O", 0.0243, 0.8578, 0.6685], ["O", 0.1135, 0.3608, 0.8998], ["O", 0.2367, 0.7808, 0.8063], ["O", 0.5059, 0.4836, 0.9623], ["Hf", 0.8596, 0.468, 0.7135], ["Hf", 0.62, 0.6117, 0.8217], ["Hf", 0.9167, 0.84, 0.876], ["O", 0.1716, 0.3423, 0.6307], ["Hf", 0.1266, 0.0615, 0.6569], ["O", 0.0076, 0.5016, 0.6323], ["O", 0.8706, 0.6403, 0.7368], ["Hf", 0.2005, 0.6762, 0.7275], ["O", 0.8023, 0.1093, 0.9071], ["O", 0.4931, 0.6628, 0.6764], ["La", 0.7527, 0.4747, 0.8784], ["O", 0.8401, 0.1111, 0.7407], ["Hf", 0.4102, 0.2781, 0.7047], ["O", 0.5212, 0.9403, 0.9093], ["Hf", 0.0284, 0.3562, 0.6584], ["O", 0.6767, 0.6674, 0.7166], ["Hf", 0.9285, 0.3838, 0.7738], ["O", 0.526, 0.944, 0.7795], ["O", 0.6629, 0.8636, 0.6312], ["La", 0.5502, 0.1639, 0.7685], ["Hf", 0.9204, 0.3067, 0.8865], ["O", 0.9664, 0.0185, 0.6302], ["Hf", 0.6525, 0.6499, 0.938], ["O", 0.5866, 0.7611, 0.753], ["Hf", 0.8806, 0.7674, 0.7034], ["O", 0.6307, 0.2906, 0.9605], ["O", 0.0202, 0.751, 0.8493], ["Hf", 0.3585, 0.5036, 0.6522], ["O", 0.7501, 0.343, 0.7444], ["O", 0.0616, 0.3245, 0.7856], ["O", 0.6831, 0.8367, 0.9595], ["O", 0.5042, 0.7133, 0.8271], ["Hf", 0.7106, 0.9567, 0.7671], ["O", 0.321, 0.8202, 0.8597], ["O", 0.5132, 0.1805, 0.91], ["O", 0.3872, 0.124, 0.7309], ["Hf", 0.429, 0.8654, 0.8182], ["Hf", 0.644, 0.4791, 0.6533], ["O", 0.3314, 0.3363, 0.9141], ["Hf", 0.8024, 0.001, 0.6574], ["O", 0.3191, 0.1519, 0.9602], ["O", 0.6664, 0.3438, 0.6295], ["O", 0.8331, 0.1858, 0.6335], ["O", 0.6559, 0.0308, 0.6768], ["O", 0.9917, 0.1705, 0.6781], ["Hf", 0.4735, 0.6463, 0.7195], ["O", 0.8472, 0.8862, 0.7626], ["O", 0.8129, 0.5795, 0.6808], ["La", 0.5597, 0.7812, 0.8788], ["O", 0.2373, 0.6474, 0.9108], ["Hf", 0.2725, 0.4824, 0.9283], ["O", 0.2128, 0.1641, 0.6925], ["O", 0.0199, 0.4799, 0.7353], ["O", 0.7591, 0.2408, 0.7957], ["O", 0.349, 0.6613, 0.9606], ["La", 0.1687, 0.201, 0.8773], ["Hf", 0.729, 0.6787, 0.7602], ["La", 0.0161, 0.0909, 0.8063], ["O", 0.8591, 0.3434, 0.6801], ["O", 0.732, 0.2722, 0.8609], ["O", 0.2973, 0.5769, 0.7451], ["O", 0.2421, 0.2583, 0.8271], ["Hf", 0.9865, 0.0907, 0.7198], ["O", 0.3384, 0.1233, 0.8637], ["Hf", 0.4696, 0.3057, 0.9363], ["O", 0.8055, 0.3437, 0.9146], ["La", 0.09, 0.9039, 0.9403], ["O", 0.2076, 0.8151, 0.9641], ["O", 0.2056, 0.8329, 0.7469], ["La", 0.431, 0.8352, 0.6597], ["Hf", 0.3589, 0.8222, 0.9384], ["O", 0.837, 0.9211, 0.6932], ["O", 0.3471, 0.65, 0.6282], ["O", 0.5963, 0.2995, 0.6844], ["Hf", 0.6693, 0.2004, 0.6585], ["O", 0.6337, 0.4878, 0.9152], ["O", 0.7732, 0.0029, 0.8071], ["Hf", 0.7408, 0.1446, 0.8328], ["O", 0.8311, 0.6382, 0.6301], ["O", 0.9889, 0.0192, 0.963], ["Hf", 0.6666, 0.1599, 0.9335], ["O", 0.9275, 0.2035, 0.8499], ["O", 0.5578, 0.4167, 0.8361], ["Hf", 0.04, 0.7436, 0.8078], ["O", 0.3603, 0.1905, 0.7835], ["O", 0.5521, 0.5385, 0.782], ["O", 0.0676, 0.6479, 0.6925], ["O", 0.7584, 0.817, 0.9083], ["O", 0.5048, 0.9944, 0.9608], ["O", 0.5311, 0.529, 0.6264], ["O", 0.8033, 0.1341, 0.9608], ["Hf", 0.1986, 0.0092, 0.7531], ["O", 0.2006, 0.4769, 0.6785], ["O", 0.807, 0.6888, 0.8018], ["O", 0.0086, 0.0078, 0.9064]]}, "structure_after_r2scan": {"lattice_angstrom": [[9.567, 5.524, 0.0], [-9.567, 5.524, 0.0], [0.0, 0.0, 47.395]], "sites_fractional": [["Ga", 0.002, 0.4999, 0.593], ["Ga", 0.1728, 0.8334, 0.5931], ["Ga", 0.9957, 0.002, 0.5919], ["Ga", 0.1685, 0.3332, 0.5918], ["Ga", 0.3336, 0.6656, 0.5907], ["Ga", 0.3262, 0.1611, 0.5931], ["Ga", 0.5043, 0.5033, 0.5883], ["Ga", 0.6641, 0.8352, 0.593], ["Ga", 0.5035, 0.0087, 0.5933], ["Ga", 0.6676, 0.3353, 0.59], ["Ga", 0.8339, 0.6669, 0.5916], ["Ga", 0.8344, 0.1689, 0.5929], ["N", 0.1661, 0.6647, 0.5782], ["N", 0.3348, 0.0004, 0.5788], ["N", 0.1638, 0.1661, 0.5782], ["N", 0.3339, 0.4988, 0.5774], ["N", 0.4992, 0.8381, 0.5791], ["N", 0.4961, 0.3287, 0.5785], ["N", 0.672, 0.6739, 0.5777], ["N", 0.8302, 0.0021, 0.5784], ["N", 0.6705, 0.1699, 0.5784], ["N", 0.8364, 0.5009, 0.578], ["N", 0.0036, 0.8363, 0.5801], ["N", 0.0009, 0.3336, 0.5793], ["Ga", 0.1662, 0.6663, 0.5373], ["Ga", 0.3337, 0.9999, 0.5377], ["Ga", 0.1665, 0.1667, 0.5373], ["Ga", 0.3326, 0.4996, 0.5366], ["Ga", 0.5003, 0.8346, 0.5378], ["Ga", 0.4987, 0.3315, 0.5371], ["Ga", 0.6684, 0.669, 0.5368], ["Ga", 0.8327, 0.0004, 0.5375], ["Ga", 0.6672, 0.1664, 0.5373], ["Ga", 0.8345, 0.5004, 0.5371], ["Ga", 0.0011, 0.8341, 0.538], ["Ga", 0.9999, 0.3334, 0.5377], ["N", 0.0, 0.5, 0.5237], ["N", 0.1667, 0.8333, 0.5237], ["N", 0.0, 0.0, 0.5237], ["N", 0.1667, 0.3333, 0.5237], ["N", 0.3333, 0.6667, 0.5237], ["N", 0.3333, 0.1667, 0.5237], ["N", 0.5, 0.5, 0.5237], ["N", 0.6667, 0.8333, 0.5237], ["N", 0.5, 0.0, 0.5237], ["N", 0.6667, 0.3333, 0.5237], ["N", 0.8333, 0.6667, 0.5237], ["N", 0.8333, 0.1667, 0.5237], ["Ga", 0.0, 0.5, 0.4824], ["Ga", 0.1667, 0.8333, 0.4824], ["Ga", 0.0, 0.0, 0.4824], ["Ga", 0.1667, 0.3333, 0.4824], ["Ga", 0.3333, 0.6667, 0.4824], ["Ga", 0.3333, 0.1667, 0.4824], ["Ga", 0.5, 0.5, 0.4824], ["Ga", 0.6667, 0.8333, 0.4824], ["Ga", 0.5, 0.0, 0.4824], ["Ga", 0.6667, 0.3333, 0.4824], ["Ga", 0.8333, 0.6667, 0.4824], ["Ga", 0.8333, 0.1667, 0.4824], ["N", 0.1667, 0.6667, 0.4689], ["N", 0.3333, 1.0, 0.4689], ["N", 0.1667, 0.1667, 0.4689], ["N", 0.3333, 0.5, 0.4689], ["N", 0.5, 0.8333, 0.4689], ["N", 0.5, 0.3333, 0.4689], ["N", 0.6667, 0.6667, 0.4689], ["N", 0.8333, 1.0, 0.4689], ["N", 0.6667, 0.1667, 0.4689], ["N", 0.8333, 0.5, 0.4689], ["N", 0.0, 0.8333, 0.4689], ["N", 1.0, 0.3333, 0.4689], ["Ga", 0.1667, 0.6667, 0.4276], ["Ga", 0.3333, 1.0, 0.4276], ["Ga", 0.1667, 0.1667, 0.4276], ["Ga", 0.3333, 0.5, 0.4276], ["Ga", 0.5, 0.8333, 0.4276], ["Ga", 0.5, 0.3333, 0.4276], ["Ga", 0.6667, 0.6667, 0.4276], ["Ga", 0.8333, 1.0, 0.4276], ["Ga", 0.6667, 0.1667, 0.4276], ["Ga", 0.8333, 0.5, 0.4276], ["Ga", 0.0, 0.8333, 0.4276], ["Ga", 1.0, 0.3333, 0.4276], ["N", 0.0, 0.5, 0.4141], ["N", 0.1667, 0.8333, 0.4141], ["N", 0.0, 0.0, 0.4141], ["N", 0.1667, 0.3333, 0.4141], ["N", 0.3333, 0.6667, 0.4141], ["N", 0.3333, 0.1667, 0.4141], ["N", 0.5, 0.5, 0.4141], ["N", 0.6667, 0.8333, 0.4141], ["N", 0.5, 0.0, 0.4141], ["N", 0.6667, 0.3333, 0.4141], ["N", 0.8333, 0.6667, 0.4141], ["N", 0.8333, 0.1667, 0.4141], ["Ga", 0.0, 0.5, 0.3728], ["Ga", 0.1667, 0.8333, 0.3728], ["Ga", 0.0, 0.0, 0.3728], ["Ga", 0.1667, 0.3333, 0.3728], ["Ga", 0.3333, 0.6667, 0.3728], ["Ga", 0.3333, 0.1667, 0.3728], ["Ga", 0.5, 0.5, 0.3728], ["Ga", 0.6667, 0.8333, 0.3728], ["Ga", 0.5, 0.0, 0.3728], ["Ga", 0.6667, 0.3333, 0.3728], ["Ga", 0.8333, 0.6667, 0.3728], ["Ga", 0.8333, 0.1667, 0.3728], ["N", 0.1667, 0.6667, 0.3593], ["N", 0.3333, 1.0, 0.3593], ["N", 0.1667, 0.1667, 0.3593], ["N", 0.3333, 0.5, 0.3593], ["N", 0.5, 0.8333, 0.3593], ["N", 0.5, 0.3333, 0.3593], ["N", 0.6667, 0.6667, 0.3593], ["N", 0.8333, 1.0, 0.3593], ["N", 0.6667, 0.1667, 0.3593], ["N", 0.8333, 0.5, 0.3593], ["N", 0.0, 0.8333, 0.3593], ["N", 1.0, 0.3333, 0.3593], ["H", 0.3333, 1.0, 0.3378], ["H", 0.1667, 0.1667, 0.3378], ["H", 0.3333, 0.5, 0.3378], ["H", 0.5, 0.8333, 0.3378], ["H", 0.6667, 0.6667, 0.3378], ["H", 0.6667, 0.1667, 0.3378], ["H", 0.8333, 0.5, 0.3378], ["H", 0.0, 0.8333, 0.3378], ["H", 1.0, 0.3333, 0.3378], ["Ga", 0.9985, 0.4969, 0.006], ["Ga", 0.1721, 0.8314, 0.0002], ["Ga", 0.9983, 0.0026, 0.0013], ["Ga", 0.1681, 0.3358, 0.9984], ["Ga", 0.3361, 0.6629, 0.9993], ["Ga", 0.3327, 0.1663, 0.0], ["Ga", 0.4997, 0.4979, 0.0012], ["Ga", 0.6671, 0.8348, 0.9991], ["Ga", 0.5005, 0.0009, 0.9996], ["Ga", 0.6612, 0.3274, 0.9987], ["Ga", 0.8332, 0.6699, 0.9979], ["Ga", 0.8278, 0.161, 0.9996], ["N", 0.1676, 0.6629, 0.0136], ["N", 0.3341, 0.0002, 0.0138], ["N", 0.1668, 0.1695, 0.0134], ["N", 0.334, 0.4991, 0.0141], ["N", 0.4997, 0.8329, 0.0131], ["N", 0.4996, 0.3315, 0.014], ["N", 0.6668, 0.6678, 0.0135], ["N", 0.8312, 0.9987, 0.0144], ["N", 0.666, 0.1662, 0.0139], ["N", 0.8307, 0.4991, 0.0119], ["N", 0.0038, 0.834, 0.0124], ["N", 0.9964, 0.3286, 0.0132], ["Ga", 0.1686, 0.6677, 0.0553], ["Ga", 0.3342, 0.0008, 0.0546], ["Ga", 0.1673, 0.1676, 0.0544], ["Ga", 0.3335, 0.5, 0.0547], ["Ga", 0.5006, 0.8337, 0.0542], ["Ga", 0.4998, 0.3329, 0.0547], ["Ga", 0.6665, 0.6674, 0.0543], ["Ga", 0.8324, 0.9994, 0.0549], ["Ga", 0.6663, 0.1664, 0.0545], ["Ga", 0.8308, 0.4999, 0.0545], ["Ga", 0.0004, 0.8334, 0.0541], ["Ga", 0.9996, 0.3307, 0.055], ["N", 0.0, 0.5, 0.0683], ["N", 0.1667, 0.8333, 0.0683], ["N", 0.0, 0.0, 0.0683], ["N", 0.1667, 0.3333, 0.0683], ["N", 0.3333, 0.6667, 0.0683], ["N", 0.3333, 0.1667, 0.0683], ["N", 0.5, 0.5, 0.0683], ["N", 0.6667, 0.8333, 0.0683], ["N", 0.5, 0.0, 0.0683], ["N", 0.6667, 0.3333, 0.0683], ["N", 0.8333, 0.6667, 0.0683], ["N", 0.8333, 0.1667, 0.0683], ["Ga", 0.0, 0.5, 0.1096], ["Ga", 0.1667, 0.8333, 0.1096], ["Ga", 0.0, 0.0, 0.1096], ["Ga", 0.1667, 0.3333, 0.1096], ["Ga", 0.3333, 0.6667, 0.1096], ["Ga", 0.3333, 0.1667, 0.1096], ["Ga", 0.5, 0.5, 0.1096], ["Ga", 0.6667, 0.8333, 0.1096], ["Ga", 0.5, 0.0, 0.1096], ["Ga", 0.6667, 0.3333, 0.1096], ["Ga", 0.8333, 0.6667, 0.1096], ["Ga", 0.8333, 0.1667, 0.1096], ["N", 0.1667, 0.6667, 0.1231], ["N", 0.3333, 1.0, 0.1231], ["N", 0.1667, 0.1667, 0.1231], ["N", 0.3333, 0.5, 0.1231], ["N", 0.5, 0.8333, 0.1231], ["N", 0.5, 0.3333, 0.1231], ["N", 0.6667, 0.6667, 0.1231], ["N", 0.8333, 1.0, 0.1231], ["N", 0.6667, 0.1667, 0.1231], ["N", 0.8333, 0.5, 0.1231], ["N", 0.0, 0.8333, 0.1231], ["N", 1.0, 0.3333, 0.1231], ["Ga", 0.1667, 0.6667, 0.1644], ["Ga", 0.3333, 1.0, 0.1644], ["Ga", 0.1667, 0.1667, 0.1644], ["Ga", 0.3333, 0.5, 0.1644], ["Ga", 0.5, 0.8333, 0.1644], ["Ga", 0.5, 0.3333, 0.1644], ["Ga", 0.6667, 0.6667, 0.1644], ["Ga", 0.8333, 1.0, 0.1644], ["Ga", 0.6667, 0.1667, 0.1644], ["Ga", 0.8333, 0.5, 0.1644], ["Ga", 0.0, 0.8333, 0.1644], ["Ga", 1.0, 0.3333, 0.1644], ["N", 0.0, 0.5, 0.1779], ["N", 0.1667, 0.8333, 0.1779], ["N", 0.0, 0.0, 0.1779], ["N", 0.1667, 0.3333, 0.1779], ["N", 0.3333, 0.6667, 0.1779], ["N", 0.3333, 0.1667, 0.1779], ["N", 0.5, 0.5, 0.1779], ["N", 0.6667, 0.8333, 0.1779], ["N", 0.5, 0.0, 0.1779], ["N", 0.6667, 0.3333, 0.1779], ["N", 0.8333, 0.6667, 0.1779], ["N", 0.8333, 0.1667, 0.1779], ["Ga", 0.0, 0.5, 0.2192], ["Ga", 0.1667, 0.8333, 0.2192], ["Ga", 0.0, 0.0, 0.2192], ["Ga", 0.1667, 0.3333, 0.2192], ["Ga", 0.3333, 0.6667, 0.2192], ["Ga", 0.3333, 0.1667, 0.2192], ["Ga", 0.5, 0.5, 0.2192], ["Ga", 0.6667, 0.8333, 0.2192], ["Ga", 0.5, 0.0, 0.2192], ["Ga", 0.6667, 0.3333, 0.2192], ["Ga", 0.8333, 0.6667, 0.2192], ["Ga", 0.8333, 0.1667, 0.2192], ["N", 0.1667, 0.6667, 0.2327], ["N", 0.3333, 1.0, 0.2327], ["N", 0.1667, 0.1667, 0.2327], ["N", 0.3333, 0.5, 0.2327], ["N", 0.5, 0.8333, 0.2327], ["N", 0.5, 0.3333, 0.2327], ["N", 0.6667, 0.6667, 0.2327], ["N", 0.8333, 1.0, 0.2327], ["N", 0.6667, 0.1667, 0.2327], ["N", 0.8333, 0.5, 0.2327], ["N", 0.0, 0.8333, 0.2327], ["N", 1.0, 0.3333, 0.2327], ["H", 0.3333, 1.0, 0.2542], ["H", 0.1667, 0.1667, 0.2542], ["H", 0.3333, 0.5, 0.2542], ["H", 0.5, 0.8333, 0.2542], ["H", 0.6667, 0.6667, 0.2542], ["H", 0.6667, 0.1667, 0.2542], ["H", 0.8333, 0.5, 0.2542], ["H", 0.0, 0.8333, 0.2542], ["H", 1.0, 0.3333, 0.2542], ["O", 0.1818, 0.8019, 0.6314], ["O", 0.4612, 0.4122, 0.6718], ["O", 0.4617, 0.0758, 0.8259], ["O", 0.7295, 0.7007, 0.8589], ["O", 0.589, 0.9769, 0.8519], ["La", 0.2923, 0.3942, 0.7722], ["O", 0.9871, 0.5161, 0.8747], ["Hf", 0.4423, 0.0326, 0.877], ["O", 0.0435, 0.9344, 0.7216], ["O", 0.8193, 0.6799, 0.9602], ["O", 0.1005, 0.9349, 0.7884], ["O", 0.4742, 0.6312, 0.9161], ["Hf", 0.1351, 0.716, 0.8822], ["Hf", 0.8434, 0.0004, 0.9353], ["O", 0.2763, 0.9133, 0.9056], ["O", 0.3841, 0.7748, 0.7083], ["O", 0.4154, 0.4314, 0.7278], ["Hf", 0.4018, 0.2295, 0.8281], ["O", 0.1274, 0.1598, 0.7506], ["O", 0.5237, 0.0483, 0.6319], ["O", 0.1689, 0.3757, 0.9618], ["O", 0.0094, 0.0009, 0.8492], ["Hf", 0.0127, 0.6723, 0.6528], ["O", 0.272, 0.1185, 0.6301], ["O", 0.9602, 0.5519, 0.794], ["O", 0.9972, 0.7602, 0.9021], ["O", 0.0223, 0.8547, 0.668], ["O", 0.1111, 0.3703, 0.9012], ["O", 0.2322, 0.7743, 0.8069], ["O", 0.5045, 0.4896, 0.9622], ["Hf", 0.8573, 0.4654, 0.7137], ["Hf", 0.6241, 0.6204, 0.8214], ["Hf", 0.9182, 0.8478, 0.8762], ["O", 0.175, 0.3419, 0.6312], ["Hf", 0.1273, 0.0613, 0.6578], ["O", 0.0088, 0.4978, 0.6329], ["O", 0.8692, 0.6422, 0.7366], ["Hf", 0.1989, 0.6735, 0.7273], ["O", 0.8045, 0.1181, 0.9081], ["O", 0.4901, 0.6669, 0.6767], ["La", 0.7475, 0.4746, 0.8777], ["O", 0.826, 0.12, 0.7426], ["Hf", 0.4232, 0.2841, 0.7053], ["O", 0.5255, 0.9508, 0.9086], ["Hf", 0.0319, 0.3502, 0.6598], ["O", 0.6722, 0.6649, 0.7167], ["Hf", 0.9246, 0.3841, 0.7745], ["O", 0.5253, 0.954, 0.7817], ["O", 0.6641, 0.8607, 0.6314], ["La", 0.5509, 0.1745, 0.7703], ["Hf", 0.9195, 0.3157, 0.8881], ["O", 0.9671, 0.0189, 0.6304], ["Hf", 0.6553, 0.6566, 0.9382], ["O", 0.5847, 0.7617, 0.7543], ["Hf", 0.8793, 0.7667, 0.7027], ["O", 0.6288, 0.2928, 0.9608], ["O", 0.0222, 0.7569, 0.8487], ["Hf", 0.3623, 0.505, 0.6528], ["O", 0.7463, 0.3472, 0.7453], ["O", 0.0581, 0.3254, 0.786], ["O", 0.6834, 0.8403, 0.9598], ["O", 0.5031, 0.7132, 0.8268], ["Hf", 0.7025, 0.9597, 0.7679], ["O", 0.3271, 0.8259, 0.8599], ["O", 0.5132, 0.1869, 0.9101], ["O", 0.3922, 0.1285, 0.7325], ["Hf", 0.424, 0.8632, 0.8193], ["Hf", 0.6486, 0.479, 0.653], ["O", 0.3252, 0.3349, 0.9151], ["Hf", 0.8032, 0.9973, 0.6574], ["O", 0.3272, 0.166, 0.9613], ["O", 0.669, 0.3416, 0.6295], ["O", 0.8364, 0.1848, 0.6339], ["O", 0.6581, 0.0305, 0.6769], ["O", 0.9971, 0.1623, 0.6792], ["Hf", 0.4722, 0.6454, 0.7198], ["O", 0.851, 0.9045, 0.7555], ["O", 0.8156, 0.5789, 0.6808], ["La", 0.5535, 0.7806, 0.8792], ["O", 0.2386, 0.6544, 0.9103], ["Hf", 0.2716, 0.4871, 0.929], ["O", 0.2386, 0.1637, 0.6907], ["O", 0.0161, 0.4808, 0.7363], ["O", 0.7575, 0.2472, 0.7981], ["O", 0.344, 0.6671, 0.9607], ["La", 0.1624, 0.2149, 0.8756], ["Hf", 0.7304, 0.684, 0.7595], ["La", 0.0213, 0.0911, 0.805], ["O", 0.8637, 0.3401, 0.6811], ["O", 0.7192, 0.261, 0.8626], ["O", 0.2964, 0.577, 0.7456], ["O", 0.244, 0.2692, 0.8272], ["Hf", 0.9614, 0.0717, 0.7241], ["O", 0.3366, 0.1376, 0.8662], ["Hf", 0.4769, 0.318, 0.9356], ["O", 0.8022, 0.3495, 0.9157], ["La", 0.1411, 0.9692, 0.9364], ["O", 0.2039, 0.8279, 0.9619], ["O", 0.2021, 0.8286, 0.7469], ["La", 0.4298, 0.8368, 0.6604], ["Hf", 0.358, 0.8283, 0.9372], ["O", 0.8267, 0.9135, 0.6935], ["O", 0.3487, 0.6502, 0.6287], ["O", 0.6044, 0.3013, 0.6845], ["Hf", 0.6753, 0.2001, 0.6584], ["O", 0.6323, 0.4939, 0.9146], ["O", 0.7802, 0.0069, 0.8064], ["Hf", 0.7501, 0.147, 0.834], ["O", 0.8319, 0.6372, 0.6301], ["O", 0.9891, 0.0175, 0.9628], ["Hf", 0.6641, 0.1607, 0.9332], ["O", 0.9352, 0.2148, 0.8517], ["O", 0.5624, 0.4245, 0.8364], ["Hf", 0.0407, 0.7471, 0.8072], ["O", 0.3654, 0.1994, 0.7855], ["O", 0.5605, 0.5397, 0.7818], ["O", 0.0698, 0.6456, 0.6921], ["O", 0.7572, 0.8214, 0.9082], ["O", 0.5022, 0.9968, 0.9609], ["O", 0.5278, 0.5202, 0.6263], ["O", 0.8014, 0.1356, 0.9612], ["Hf", 0.1971, 0.0059, 0.7509], ["O", 0.2031, 0.4714, 0.6798], ["O", 0.8121, 0.7147, 0.8006], ["O", 0.0055, 0.0212, 0.9057]]}, "definitions": "The barrier for holes is the channel's valence edge less the insulator's, and that for electrons is the insulator's conduction edge less the channel's. By our own rule, the glass's valence edge passes over one filled level for every 20 anions, which in oxides usually puts it 0.2 to 0.7 eV under the highest, and with nitrogen can put it further. Its conduction edge passes over up to as many empty levels that are spread over fewer than ten atoms.", "run_times": ["r²SCAN and HSE06 on the channel's crystal (4 atoms): 11 s on 16 vCPUs (Intel Xeon).", "melt, quench and vibrations of the glass with PET-MAD, 6 runs (87 atoms): 775 to 842 s each on 4 vCPUs (Intel Xeon).", "r²SCAN relaxation of the glass in the DFT code, 6 runs (87 atoms): 113 to 552 s each on 16 vCPUs (AMD EPYC, Intel Xeon).", "levels of the glass in the DFT code, once with HSE06 and twice with dielectric-dependent PBE0, 6 runs (87 atoms): 281 to 565 s each on 16 vCPUs (AMD EPYC).", "melt and quench of the insulator on the channel with PET-MAD, 10 runs (293 atoms): 813 to 1,729 s each on 16 vCPUs (AMD EPYC, Intel Xeon).", "r²SCAN relaxation of the stack in the DFT code, 10 runs (383 atoms): 530 to 1,262 s each on 16 vCPUs (AMD EPYC, Intel Xeon)."]}